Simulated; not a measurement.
{"series": "on several surfaces: SiH₂Cl₂ dissociates at its bond to Cl", "what_changes": "the surface", "about": "These values are gathered from the members' own records, and the series may have further members that aren't given here. A pair of members is compared in the methods that have both. The methods disagree on it if two put it in opposite orders, each by more than any stated margin, and it's otherwise too close to tell if one is within that margin. Signs are counted likewise. A percentage is null where the mean size is within the margin. Agreement between methods doesn't show that they're right.", "quantities": [{"quantity": "the barrier from the lowest earlier minimum on the surface to the saddle, in eV", "methods_and_checks": [{"for": ["bare Ag(111)", "bare Al(111)", "bare Au(111)", "bare Cu(100)", "bare Cu(110)", "bare Cu(111)", "bare Ir(111)", "bare Mo(110)", "bare Nb(110)", "bare Pt(111)", "bare Re(0001)", "bare Rh(111)", "bare Ru(0001)", "bare Ta(110)", "bare TiN(100)", "bare W(110)"], "about": "Plane-wave PAW DFT on slabs in the DFT code, with no zero-point terms. A learned potential proposed the structures, r²SCAN+rVV10 converged them, and any other method is a single point on those. This sort of step missed our check against measurements. Against 10 barriers from the gas to the dissociation of H₂, CH₄ and NH₃ on elemental metals, derived from experiments, r²SCAN+rVV10 was off by 0.34 eV on average (55% of their mean size), and too low in 9. Of 24 differences over 0.3 eV between those cases, r²SCAN+rVV10 had the right sign in 24, and was off by 0.26 eV (35%) on average. Most of the references are for a rigid face, where ours relaxes. That of H₂ on Ru is on the way in from the gas, where ours is a later saddle. No precursor was checked. RPBE has no dispersion term, so can put a state that dispersion binds, as it does a large adsorbed molecule, far too high. The methods' agreement is therefore also counted without it."}, {"for": ["bare Co(0001)", "bare Ni(111)", "bare Pd(111)", "bare Ti(0001)"], "about": "Plane-wave PAW DFT on slabs in the DFT code, with no zero-point terms. A learned potential proposed the structures, r²SCAN+rVV10 converged them, and any other method is a single point on those. This sort of step missed our check against measurements. Against 10 barriers from the gas to the dissociation of H₂, CH₄ and NH₃ on elemental metals, derived from experiments, r²SCAN+rVV10 was off by 0.34 eV on average (55% of their mean size), and too low in 9. Of 24 differences over 0.3 eV between those cases, r²SCAN+rVV10 had the right sign in 24, and was off by 0.26 eV (35%) on average. Most of the references are for a rigid face, where ours relaxes. That of H₂ on Ru is on the way in from the gas, where ours is a later saddle. No precursor was checked. The methods' agreement is therefore also counted without them."}, {"for": ["bare Ge(100), with buckled dimers (p(2×2))"], "about": "Plane-wave PAW DFT on slabs in the DFT code, with no zero-point terms. A learned potential proposed the structures, r²SCAN+rVV10 converged them, and any other method is a single point on those. This sort of step missed our check against measurements. Against 2 measured activation energies of water's and methanol's sticking on Si(001), with zero-point terms added, r²SCAN+rVV10 was off by 0.45 eV on average (123% of their mean size), and too low in each. On the same structures the error was 0.27 eV (74%) in HSE06-D3(BJ), 0.33 eV (92%) in rev-vdW-DF2, 0.15 eV (40%) in RPBE. An apparent activation energy of sticking is only a rough measure of the saddle's energy from the gas. No precursor was checked. RPBE has no dispersion term, so can put a state that dispersion binds, as it does a large adsorbed molecule, far too high. The methods' agreement is therefore also counted without it."}], "members": [{"member": "bare Ag(111)", "note": "No path was found."}, {"member": "bare Al(111)", "note": "Its value was withheld."}, {"member": "bare Au(111)", "note": "Its own record lists a doubt.", "r²SCAN+rVV10": 1.11, "rev-vdW-DF2": 1.22, "RPBE": 1.63}, {"member": "bare Co(0001)", "note": "No path was found."}, {"member": "bare Cu(100)", "r²SCAN+rVV10": 0.21, "rev-vdW-DF2": 0.22, "RPBE": 0.26}, {"member": "bare Cu(110)", "note": "Its own record lists a doubt.", "r²SCAN+rVV10": 0.05, "rev-vdW-DF2": 0.03, "RPBE": 0.05}, {"member": "bare Cu(111)", "r²SCAN+rVV10": 0.45, "rev-vdW-DF2": 0.45, "RPBE": 0.54}, {"member": "bare Ge(100), with buckled dimers (p(2×2))", "note": "Its own record lists a doubt.", "r²SCAN+rVV10": 0.24, "HSE06-D3(BJ)": 0.24, "rev-vdW-DF2": 0.3, "RPBE": 0.39}, {"member": "bare Ir(111)", "note": "No path was found."}, {"member": "bare Mo(110)", "note": "Its own record lists a doubt.", "r²SCAN+rVV10": 0.01, "rev-vdW-DF2": 0.01, "RPBE": 0.02}, {"member": "bare Nb(110)", "note": "A path with no barrier was found."}, {"member": "bare Ni(111)", "note": "No path was found."}, {"member": "bare Pd(111)", "note": "No path was found."}, {"member": "bare Pt(111)", "note": "No path was found."}, {"member": "bare Re(0001)", "note": "Its own record lists a doubt.", "r²SCAN+rVV10": 0.37, "rev-vdW-DF2": 0.33, "RPBE": 0.36}, {"member": "bare Rh(111)", "note": "No path was found."}, {"member": "bare Ru(0001)", "note": "No path was found."}, {"member": "bare Ta(110)", "note": "A path with no barrier was found."}, {"member": "bare Ti(0001)", "note": "A path with no barrier was found."}, {"member": "bare TiN(100)", "note": "Its own record lists a doubt. The program warned of one of its states in rev-vdW-DF2 and RPBE.", "r²SCAN+rVV10": 0.36, "rev-vdW-DF2": 0.34, "RPBE": 0.26}, {"member": "bare W(110)", "note": "Its own record lists a doubt.", "r²SCAN+rVV10": 0.05, "rev-vdW-DF2": 0.04, "RPBE": 0.05}], "agreement": {"margin": 0.03, "all methods but RPBE": {"on_each_member's_sign": {"agree": 7, "disagree": 0, "too_close_to_tell": 2}, "on_each_pair's_order": {"agree": 30, "disagree": 0, "too_close_to_tell": 6}}, "all methods": {"on_each_member's_sign": {"agree": 7, "disagree": 0, "too_close_to_tell": 2}, "on_each_pair's_order": {"agree": 28, "disagree": 1, "too_close_to_tell": 7}}, "rev-vdW-DF2 against r²SCAN+rVV10": {"on_each_member's_sign": {"agree": 7, "disagree": 0, "too_close_to_tell": 2}, "on_each_pair's_order": {"agree": 30, "disagree": 0, "too_close_to_tell": 6}, "mean_difference": 0.01, "mean_absolute_difference_as_percent_of_the_mean_size": 9.5, "mean_absolute_difference_in_changes_between_members_as_percent_of_their_mean_size": 14.2}, "RPBE against r²SCAN+rVV10": {"on_each_member's_sign": {"agree": 8, "disagree": 0, "too_close_to_tell": 1}, "on_each_pair's_order": {"agree": 28, "disagree": 1, "too_close_to_tell": 7}, "mean_difference": 0.0789, "mean_absolute_difference_as_percent_of_the_mean_size": 32.6, "mean_absolute_difference_in_changes_between_members_as_percent_of_their_mean_size": 49.9}}}, {"quantity": "the largest rise on the whole way from the reactants to the products, any desorption included, in eV", "methods_and_checks": [{"for": ["bare Ag(111)", "bare Al(111)", "bare Au(111)", "bare Cu(100)", "bare Cu(110)", "bare Cu(111)", "bare Ir(111)", "bare Mo(110)", "bare Nb(110)", "bare Pt(111)", "bare Re(0001)", "bare Rh(111)", "bare Ru(0001)", "bare Ta(110)", "bare TiN(100)", "bare W(110)"], "about": "Plane-wave PAW DFT on slabs in the DFT code, with no zero-point terms. A learned potential proposed the structures, r²SCAN+rVV10 converged them, and any other method is a single point on those. This sort of step missed our check against measurements. Against 10 barriers from the gas to the dissociation of H₂, CH₄ and NH₃ on elemental metals, derived from experiments, r²SCAN+rVV10 was off by 0.34 eV on average (55% of their mean size), and too low in 9. Of 24 differences over 0.3 eV between those cases, r²SCAN+rVV10 had the right sign in 24, and was off by 0.26 eV (35%) on average. Most of the references are for a rigid face, where ours relaxes. That of H₂ on Ru is on the way in from the gas, where ours is a later saddle. No precursor was checked. RPBE has no dispersion term, so can put a state that dispersion binds, as it does a large adsorbed molecule, far too high. The methods' agreement is therefore also counted without it."}, {"for": ["bare Co(0001)", "bare Ni(111)", "bare Pd(111)", "bare Ti(0001)"], "about": "Plane-wave PAW DFT on slabs in the DFT code, with no zero-point terms. A learned potential proposed the structures, r²SCAN+rVV10 converged them, and any other method is a single point on those. This sort of step missed our check against measurements. Against 10 barriers from the gas to the dissociation of H₂, CH₄ and NH₃ on elemental metals, derived from experiments, r²SCAN+rVV10 was off by 0.34 eV on average (55% of their mean size), and too low in 9. Of 24 differences over 0.3 eV between those cases, r²SCAN+rVV10 had the right sign in 24, and was off by 0.26 eV (35%) on average. Most of the references are for a rigid face, where ours relaxes. That of H₂ on Ru is on the way in from the gas, where ours is a later saddle. No precursor was checked. The methods' agreement is therefore also counted without them."}, {"for": ["bare Ge(100), with buckled dimers (p(2×2))"], "about": "Plane-wave PAW DFT on slabs in the DFT code, with no zero-point terms. A learned potential proposed the structures, r²SCAN+rVV10 converged them, and any other method is a single point on those. This sort of step missed our check against measurements. Against 2 measured activation energies of water's and methanol's sticking on Si(001), with zero-point terms added, r²SCAN+rVV10 was off by 0.45 eV on average (123% of their mean size), and too low in each. On the same structures the error was 0.27 eV (74%) in HSE06-D3(BJ), 0.33 eV (92%) in rev-vdW-DF2, 0.15 eV (40%) in RPBE. An apparent activation energy of sticking is only a rough measure of the saddle's energy from the gas. No precursor was checked. RPBE has no dispersion term, so can put a state that dispersion binds, as it does a large adsorbed molecule, far too high. The methods' agreement is therefore also counted without it."}], "members": [{"member": "bare Ag(111)", "note": "No path was found."}, {"member": "bare Al(111)", "note": "Its value was withheld."}, {"member": "bare Au(111)", "note": "Its own record lists a doubt.", "r²SCAN+rVV10": 1.11, "rev-vdW-DF2": 1.22, "RPBE": 1.99}, {"member": "bare Co(0001)", "note": "No path was found."}, {"member": "bare Cu(100)", "r²SCAN+rVV10": 0.21, "rev-vdW-DF2": 0.22, "RPBE": 0.64}, {"member": "bare Cu(110)", "note": "Its own record lists a doubt.", "r²SCAN+rVV10": 0.05, "rev-vdW-DF2": 0.03, "RPBE": 0.42}, {"member": "bare Cu(111)", "r²SCAN+rVV10": 0.45, "rev-vdW-DF2": 0.45, "RPBE": 1.12}, {"member": "bare Ge(100), with buckled dimers (p(2×2))", "note": "Its own record lists a doubt.", "r²SCAN+rVV10": 0.24, "HSE06-D3(BJ)": 0.24, "rev-vdW-DF2": 0.3, "RPBE": 0.57}, {"member": "bare Ir(111)", "note": "No path was found."}, {"member": "bare Mo(110)", "note": "Its own record lists a doubt.", "r²SCAN+rVV10": 0.01, "rev-vdW-DF2": 0.01, "RPBE": 0.02}, {"member": "bare Nb(110)", "note": "No saddle was found. Its own record lists a doubt.", "r²SCAN+rVV10": 0.0}, {"member": "bare Ni(111)", "note": "No path was found."}, {"member": "bare Pd(111)", "note": "No path was found."}, {"member": "bare Pt(111)", "note": "No path was found."}, {"member": "bare Re(0001)", "note": "Its own record lists a doubt.", "r²SCAN+rVV10": 0.37, "rev-vdW-DF2": 0.33, "RPBE": 0.36}, {"member": "bare Rh(111)", "note": "No path was found."}, {"member": "bare Ru(0001)", "note": "No path was found."}, {"member": "bare Ta(110)", "note": "No saddle was found. Its own record lists a doubt.", "r²SCAN+rVV10": 0.0}, {"member": "bare Ti(0001)", "note": "No saddle was found. Its own record lists a doubt.", "r²SCAN+rVV10": 0.0}, {"member": "bare TiN(100)", "note": "Its own record lists a doubt. The program warned of one of its states in rev-vdW-DF2 and RPBE.", "r²SCAN+rVV10": 0.36, "rev-vdW-DF2": 0.34, "RPBE": 0.26}, {"member": "bare W(110)", "note": "Its own record lists a doubt.", "r²SCAN+rVV10": 0.05, "rev-vdW-DF2": 0.04, "RPBE": 0.05}], "agreement": {"margin": 0.03, "all methods but RPBE": {"on_each_member's_sign": {"agree": 7, "disagree": 0, "too_close_to_tell": 2}, "on_each_pair's_order": {"agree": 30, "disagree": 0, "too_close_to_tell": 6}}, "all methods": {"on_each_member's_sign": {"agree": 7, "disagree": 0, "too_close_to_tell": 2}, "on_each_pair's_order": {"agree": 25, "disagree": 7, "too_close_to_tell": 4}}, "rev-vdW-DF2 against r²SCAN+rVV10": {"on_each_member's_sign": {"agree": 7, "disagree": 0, "too_close_to_tell": 2}, "on_each_pair's_order": {"agree": 30, "disagree": 0, "too_close_to_tell": 6}, "mean_difference": 0.01, "mean_absolute_difference_as_percent_of_the_mean_size": 9.5, "mean_absolute_difference_in_changes_between_members_as_percent_of_their_mean_size": 14.2}, "RPBE against r²SCAN+rVV10": {"on_each_member's_sign": {"agree": 8, "disagree": 0, "too_close_to_tell": 1}, "on_each_pair's_order": {"agree": 26, "disagree": 6, "too_close_to_tell": 4}, "mean_difference": 0.287, "mean_absolute_difference_as_percent_of_the_mean_size": 98.2, "mean_absolute_difference_in_changes_between_members_as_percent_of_their_mean_size": 112.4}}}, {"quantity": "the saddle's energy from the gas, in eV", "methods_and_checks": [{"for": ["bare Ag(111)", "bare Al(111)", "bare Au(111)", "bare Cu(100)", "bare Cu(110)", "bare Cu(111)", "bare Ir(111)", "bare Mo(110)", "bare Nb(110)", "bare Pt(111)", "bare Re(0001)", "bare Rh(111)", "bare Ru(0001)", "bare Ta(110)", "bare TiN(100)", "bare W(110)"], "about": "Plane-wave PAW DFT on slabs in the DFT code, with no zero-point terms. A learned potential proposed the structures, r²SCAN+rVV10 converged them, and any other method is a single point on those. This sort of step missed our check against measurements. Against 10 barriers from the gas to the dissociation of H₂, CH₄ and NH₃ on elemental metals, derived from experiments, r²SCAN+rVV10 was off by 0.34 eV on average (55% of their mean size), and too low in 9. Of 24 differences over 0.3 eV between those cases, r²SCAN+rVV10 had the right sign in 24, and was off by 0.26 eV (35%) on average. Most of the references are for a rigid face, where ours relaxes. That of H₂ on Ru is on the way in from the gas, where ours is a later saddle. No precursor was checked. RPBE has no dispersion term, so can put a state that dispersion binds, as it does a large adsorbed molecule, far too high. The methods' agreement is therefore also counted without it."}, {"for": ["bare Co(0001)", "bare Ni(111)", "bare Pd(111)", "bare Ti(0001)"], "about": "Plane-wave PAW DFT on slabs in the DFT code, with no zero-point terms. A learned potential proposed the structures, r²SCAN+rVV10 converged them, and any other method is a single point on those. This sort of step missed our check against measurements. Against 10 barriers from the gas to the dissociation of H₂, CH₄ and NH₃ on elemental metals, derived from experiments, r²SCAN+rVV10 was off by 0.34 eV on average (55% of their mean size), and too low in 9. Of 24 differences over 0.3 eV between those cases, r²SCAN+rVV10 had the right sign in 24, and was off by 0.26 eV (35%) on average. Most of the references are for a rigid face, where ours relaxes. That of H₂ on Ru is on the way in from the gas, where ours is a later saddle. No precursor was checked. The methods' agreement is therefore also counted without them."}, {"for": ["bare Ge(100), with buckled dimers (p(2×2))"], "about": "Plane-wave PAW DFT on slabs in the DFT code, with no zero-point terms. A learned potential proposed the structures, r²SCAN+rVV10 converged them, and any other method is a single point on those. This sort of step missed our check against measurements. Against 2 measured activation energies of water's and methanol's sticking on Si(001), with zero-point terms added, r²SCAN+rVV10 was off by 0.45 eV on average (123% of their mean size), and too low in each. On the same structures the error was 0.27 eV (74%) in HSE06-D3(BJ), 0.33 eV (92%) in rev-vdW-DF2, 0.15 eV (40%) in RPBE. An apparent activation energy of sticking is only a rough measure of the saddle's energy from the gas. No precursor was checked. RPBE has no dispersion term, so can put a state that dispersion binds, as it does a large adsorbed molecule, far too high. The methods' agreement is therefore also counted without it."}], "members": [{"member": "bare Ag(111)", "note": "No path was found."}, {"member": "bare Al(111)", "note": "Its own record lists a doubt. In its adsorbed state a bond of the gas is already over 20% longer.", "r²SCAN+rVV10": 0.37, "rev-vdW-DF2": 0.32, "RPBE": 0.97}, {"member": "bare Au(111)", "note": "Its own record lists a doubt.", "r²SCAN+rVV10": 0.6, "rev-vdW-DF2": 0.85, "RPBE": 1.99}, {"member": "bare Co(0001)", "note": "No path was found."}, {"member": "bare Cu(100)", "r²SCAN+rVV10": -0.81, "rev-vdW-DF2": -0.33, "RPBE": 0.64}, {"member": "bare Cu(110)", "note": "Its own record lists a doubt.", "r²SCAN+rVV10": -1.33, "rev-vdW-DF2": -0.73, "RPBE": 0.42}, {"member": "bare Cu(111)", "r²SCAN+rVV10": -0.34, "rev-vdW-DF2": 0.08, "RPBE": 1.12}, {"member": "bare Ge(100), with buckled dimers (p(2×2))", "note": "Its own record lists a doubt.", "r²SCAN+rVV10": -0.21, "HSE06-D3(BJ)": -0.35, "rev-vdW-DF2": -0.09, "RPBE": 0.57}, {"member": "bare Ir(111)", "note": "No path was found."}, {"member": "bare Mo(110)", "note": "Its own record lists a doubt.", "r²SCAN+rVV10": -2.86, "rev-vdW-DF2": -2.56, "RPBE": -1.62}, {"member": "bare Nb(110)", "note": "A path with no barrier was found."}, {"member": "bare Ni(111)", "note": "No path was found."}, {"member": "bare Pd(111)", "note": "No path was found."}, {"member": "bare Pt(111)", "note": "No path was found."}, {"member": "bare Re(0001)", "note": "Its own record lists a doubt.", "r²SCAN+rVV10": -2.64, "rev-vdW-DF2": -2.21, "RPBE": -1.2}, {"member": "bare Rh(111)", "note": "No path was found."}, {"member": "bare Ru(0001)", "note": "No path was found."}, {"member": "bare Ta(110)", "note": "A path with no barrier was found."}, {"member": "bare Ti(0001)", "note": "A path with no barrier was found."}, {"member": "bare TiN(100)", "note": "Its own record lists a doubt. The program warned of one of its states in rev-vdW-DF2 and RPBE.", "r²SCAN+rVV10": -1.44, "rev-vdW-DF2": -1.16, "RPBE": -0.01}, {"member": "bare W(110)", "note": "Its own record lists a doubt.", "r²SCAN+rVV10": -3.09, "rev-vdW-DF2": -2.67, "RPBE": -1.74}], "agreement": {"margin": 0.03, "all methods but RPBE": {"on_each_member's_sign": {"agree": 9, "disagree": 1}, "on_each_pair's_order": {"agree": 44, "disagree": 1}}, "all methods": {"on_each_member's_sign": {"agree": 5, "disagree": 4, "too_close_to_tell": 1}, "on_each_pair's_order": {"agree": 42, "disagree": 3}}, "rev-vdW-DF2 against r²SCAN+rVV10": {"on_each_member's_sign": {"agree": 9, "disagree": 1}, "on_each_pair's_order": {"agree": 44, "disagree": 1}, "mean_difference": 0.325, "mean_absolute_difference_as_percent_of_the_mean_size": 24.5, "mean_absolute_difference_in_changes_between_members_as_percent_of_their_mean_size": 13.7}, "RPBE against r²SCAN+rVV10": {"on_each_member's_sign": {"agree": 5, "disagree": 4, "too_close_to_tell": 1}, "on_each_pair's_order": {"agree": 42, "disagree": 3}, "mean_difference": 1.29, "mean_absolute_difference_as_percent_of_the_mean_size": 94.2, "mean_absolute_difference_in_changes_between_members_as_percent_of_their_mean_size": 22.9}}}, {"quantity": "the adsorption energy, in eV"}, {"quantity": "the reaction energy, in eV", "methods_and_checks": [{"for": ["bare Ag(111)", "bare Al(111)", "bare Au(111)", "bare Cu(100)", "bare Cu(110)", "bare Cu(111)", "bare Ir(111)", "bare Mo(110)", "bare Nb(110)", "bare Pt(111)", "bare Re(0001)", "bare Rh(111)", "bare Ru(0001)", "bare Ta(110)", "bare TiN(100)", "bare W(110)"], "about": "Plane-wave PAW DFT on slabs in the DFT code, with no zero-point terms. A learned potential proposed the structures, r²SCAN+rVV10 converged them, and any other method is a single point on those. This sort of step missed our check against measurements. Against 10 barriers from the gas to the dissociation of H₂, CH₄ and NH₃ on elemental metals, derived from experiments, r²SCAN+rVV10 was off by 0.34 eV on average (55% of their mean size), and too low in 9. Of 24 differences over 0.3 eV between those cases, r²SCAN+rVV10 had the right sign in 24, and was off by 0.26 eV (35%) on average. Most of the references are for a rigid face, where ours relaxes. That of H₂ on Ru is on the way in from the gas, where ours is a later saddle. No precursor was checked. RPBE has no dispersion term, so can put a state that dispersion binds, as it does a large adsorbed molecule, far too high. The methods' agreement is therefore also counted without it."}, {"for": ["bare Co(0001)", "bare Ni(111)", "bare Pd(111)", "bare Ti(0001)"], "about": "Plane-wave PAW DFT on slabs in the DFT code, with no zero-point terms. A learned potential proposed the structures, r²SCAN+rVV10 converged them, and any other method is a single point on those. This sort of step missed our check against measurements. Against 10 barriers from the gas to the dissociation of H₂, CH₄ and NH₃ on elemental metals, derived from experiments, r²SCAN+rVV10 was off by 0.34 eV on average (55% of their mean size), and too low in 9. Of 24 differences over 0.3 eV between those cases, r²SCAN+rVV10 had the right sign in 24, and was off by 0.26 eV (35%) on average. Most of the references are for a rigid face, where ours relaxes. That of H₂ on Ru is on the way in from the gas, where ours is a later saddle. No precursor was checked. The methods' agreement is therefore also counted without them."}, {"for": ["bare Ge(100), with buckled dimers (p(2×2))"], "about": "Plane-wave PAW DFT on slabs in the DFT code, with no zero-point terms. A learned potential proposed the structures, r²SCAN+rVV10 converged them, and any other method is a single point on those. This sort of step missed our check against measurements. Against 2 measured activation energies of water's and methanol's sticking on Si(001), with zero-point terms added, r²SCAN+rVV10 was off by 0.45 eV on average (123% of their mean size), and too low in each. On the same structures the error was 0.27 eV (74%) in HSE06-D3(BJ), 0.33 eV (92%) in rev-vdW-DF2, 0.15 eV (40%) in RPBE. An apparent activation energy of sticking is only a rough measure of the saddle's energy from the gas. No precursor was checked. RPBE has no dispersion term, so can put a state that dispersion binds, as it does a large adsorbed molecule, far too high. The methods' agreement is therefore also counted without it."}], "members": [{"member": "bare Ag(111)", "r²SCAN+rVV10": -0.56, "rev-vdW-DF2": -0.19, "RPBE": 0.83}, {"member": "bare Al(111)", "note": "Its own record lists a doubt. In its adsorbed state a bond of the gas is already over 20% longer.", "r²SCAN+rVV10": -0.83, "rev-vdW-DF2": -0.96, "RPBE": -0.11}, {"member": "bare Au(111)", "note": "Its own record lists a doubt.", "r²SCAN+rVV10": -0.17, "rev-vdW-DF2": 0.12, "RPBE": 1.22}, {"member": "bare Co(0001)", "note": "Its own record lists a doubt.", "r²SCAN+rVV10": -2.58, "rev-vdW-DF2": -2.35, "RPBE": -1.14}, {"member": "bare Cu(100)", "r²SCAN+rVV10": -1.9, "rev-vdW-DF2": -1.28, "RPBE": -0.26}, {"member": "bare Cu(110)", "note": "Its own record lists a doubt.", "r²SCAN+rVV10": -2.17, "rev-vdW-DF2": -1.49, "RPBE": -0.49}, {"member": "bare Cu(111)", "r²SCAN+rVV10": -1.33, "rev-vdW-DF2": -0.8, "RPBE": 0.33}, {"member": "bare Ge(100), with buckled dimers (p(2×2))", "note": "Its own record lists a doubt.", "r²SCAN+rVV10": -1.56, "HSE06-D3(BJ)": -1.72, "rev-vdW-DF2": -1.27, "RPBE": -0.66}, {"member": "bare Ir(111)", "note": "Other bonds changed too, so its value isn't this step's."}, {"member": "bare Mo(110)", "note": "Its own record lists a doubt.", "r²SCAN+rVV10": -3.9, "rev-vdW-DF2": -3.51, "RPBE": -2.5}, {"member": "bare Nb(110)", "note": "Its own record lists a doubt.", "r²SCAN+rVV10": -3.97, "rev-vdW-DF2": -3.51, "RPBE": -2.53}, {"member": "bare Ni(111)", "note": "Its own record lists a doubt.", "r²SCAN+rVV10": -2.59, "rev-vdW-DF2": -2.06, "RPBE": -0.73}, {"member": "bare Pd(111)", "note": "Other bonds changed too, so its value isn't this step's."}, {"member": "bare Pt(111)", "note": "Its own record lists a doubt.", "r²SCAN+rVV10": -1.57, "rev-vdW-DF2": -1.15, "RPBE": 0.18}, {"member": "bare Re(0001)", "note": "Its own record lists a doubt.", "r²SCAN+rVV10": -3.58, "rev-vdW-DF2": -3.05, "RPBE": -2.01}, {"member": "bare Rh(111)", "note": "Other bonds changed too, so its value isn't this step's."}, {"member": "bare Ru(0001)", "note": "Other bonds changed too, so its value isn't this step's."}, {"member": "bare Ta(110)", "note": "Its own record lists a doubt.", "r²SCAN+rVV10": -4.17, "rev-vdW-DF2": -3.56, "RPBE": -2.65}, {"member": "bare Ti(0001)", "note": "Other bonds changed too, so its value isn't this step's."}, {"member": "bare TiN(100)", "note": "Its own record lists a doubt. The program warned of one of its states in rev-vdW-DF2 and RPBE.", "r²SCAN+rVV10": -1.94, "rev-vdW-DF2": -1.61, "RPBE": -0.71}, {"member": "bare W(110)", "note": "Its own record lists a doubt.", "r²SCAN+rVV10": -3.97, "rev-vdW-DF2": -3.44, "RPBE": -2.44}], "agreement": {"margin": 0.03, "rev-vdW-DF2 against r²SCAN+rVV10": {"on_each_member's_sign": {"agree": 15, "disagree": 1}, "on_each_pair's_order": {"agree": 112, "disagree": 3, "too_close_to_tell": 5}, "mean_difference": 0.418, "mean_absolute_difference_as_percent_of_the_mean_size": 18.9, "mean_absolute_difference_in_changes_between_members_as_percent_of_their_mean_size": 13.9}, "RPBE against r²SCAN+rVV10": {"on_each_member's_sign": {"agree": 12, "disagree": 4}, "on_each_pair's_order": {"agree": 109, "disagree": 6, "too_close_to_tell": 5}, "mean_difference": 1.45, "mean_absolute_difference_as_percent_of_the_mean_size": 62.8, "mean_absolute_difference_in_changes_between_members_as_percent_of_their_mean_size": 21.0}}}]}